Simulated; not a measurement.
{"formula": "Sb4Te3", "space_group": "R-3m", "property": "dilute substitutional solute", "of": {"solute": "S"}, "method": {"name": "r²SCAN+rVV10 supercell, relaxed in a fixed cell and corrected for its strain", "program": "dft", "known_error": "In pure non-magnetic metals, plain r²SCAN missed 22 measured heats of solution by 0.13 eV on average and up to 0.5, 32 changes of volume by 0.6 Å³ and up to 3.8, with transition metals' the worst, and 18 bindings with a vacancy by 0.07 eV and up to 0.2, and all three heats at saturation were 0.3 to 0.7 eV too high; no compound was checked."}, "notes": ["One atom of S took the place of one of Te or Sb in a supercell of 98 atoms that repeats every 11.4 Å, and the atoms were relaxed in the fixed cell. Each of seven unlike sites was calculated.", "An element's sites are numbered in the order in which the structure lists them.", "The values leave out spin–orbit coupling."], "caution": "Some of these results are doubtful; see the notes after them.", "structure": {"cell": {"a": 4.302, "c": 84.315}, "sites": [["Sb", "6c", 0, 0, 0.0319], ["Sb", "6c", 0, 0, 0.2507], ["Sb", "6c", 0, 0, 0.3195], ["Sb", "6c", 0, 0, 0.4626], ["Te", "6c", 0, 0, 0.1058], ["Te", "6c", 0, 0, 0.1841], ["Te", "6c", 0, 0, 0.3958]], "relaxed_in": "r²SCAN+rVV10", "starting_structure": "a measured one from the Crystallography Open Database"}, "values": {"replaces": "Te", "site": ["Te", "6c", 0, 0, 0.1058], "heat_of_solution_from_its_element_eV": -0.24, "chemical_potential_of_the_replaced_atom_for_that_heat_from_its_element_eV": -0.22, "heat_of_solution_at_saturation_eV": 0.3, "change_of_volume_Å3_per_solute_atom": -8.8}, "ground_state": {"method": "r²SCAN+rVV10", "program": "dft", "energy_above_hull_meV_per_atom": 2, "magnetic_order": "none"}, "notes_on_the_results": {"notes": ["Its heat of solution on Te1 is −0.24 eV, counted from orthorhombic S₈ (space group Fddd), so dissolving it gives off heat. That is for the growth of the host that favours the solute most, with a chemical potential, counted from the element at 0 K, of −0.22 eV for Te, in equilibrium with elemental Sb and solid Sb₈Te₉. The heat would be −0.20 eV on Te3, −0.17 eV on Te2, 0.41 eV on Sb1, 0.54 eV on Sb3, 0.97 eV on Sb2 and 1.23 eV on Sb4, in the growth that favours each. At saturation the heat on Te1 is 0.30 eV, with chemical potentials, counted from the elements at 0 K, of −0.53 eV for S and −0.22 eV for Te, in equilibrium with elemental Sb, solid Sb₈Te₉ and solid Sb₂S₃ from the Materials Project. The higher the heat at saturation, the less dissolves.", "With the S on Te1, relaxing moves the nearest atoms: 6 Sb by up to 0.20 Å inwards. The S ends 0.35 Å off the site, and as nearest neighbours has 6 Sb at 2.77 to 3.40 Å. By the cell's stress and the host's bulk modulus, each atom of S would shrink the crystal by 8.8 Å³, or 27% of a mean atom's volume. This state has no moments, and no run started with one on the solute.", "On Te3 the S would change the volume by −10.5 Å³, and has 6 Sb at 2.70 to 3.83 Å. On Te2 it would change the volume by −10.4 Å³, and has 3 Sb at 2.70 Å. On Sb1 it would change the volume by −9.8 Å³, ends 0.50 Å off the site, and has 2 Sb at 2.56 Å. On Sb3 it would change the volume by −9.6 Å³, and has 6 Sb at 2.57 to 3.70 Å.", "No site between the atoms was calculated. Each cell was relaxed again after the S had been pushed 0.3 Å off its place, so that no symmetry could hold it. That lowered the cell's energy by 0.03 eV for the lone S on Sb3, and the results above are for that form. A lower form may still have been missed. Zero-point motion and the entropy of vibrations are left out.", "Only the neutral solute was calculated. The host's bands only touch or overlap slightly, so the real crystal may have a gap, and a charged solute may then cost less.", "The remaining notes are on the crystal's structure and ground state.", "The ground state's bands, in r²SCAN+rVV10, touch or overlap only slightly, and that functional can close a real gap."]}, "run_times": {"this_property": ["Choice of a supercell: 2 s on 16 vCPUs (AMD EPYC).", "r²SCAN+rVV10 single point (14 atoms, 168 k-points): 2.4 min on 4 vCPUs (Intel Xeon 6975P-C).", "r²SCAN+rVV10 single point, 18 runs: from 25 s (14 atoms, 168 k-points) to 4.8 min (98 atoms, 24 k-points) on 16 vCPUs (AMD EPYC), summing to 50 min.", "r²SCAN+rVV10 relaxation in a fixed cell, 22 runs (98 atoms, 4 k-points): from 97 s (8 steps) to 4.2 min (13 steps) on 16 vCPUs (AMD EPYC), summing to 53 min.", "Together these used 28 vCPU-hours.", "Its runs, timed or not, include those on the perfect crystal, but not any shared ones behind its elements' energies and its competing phases."]}}